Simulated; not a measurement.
{"formula": "K3AlBi2", "space_group": "Ibam", "property": "band gap", "method": {"name": "HSE06, without phonons or spin–orbit coupling, but for the values that name the coupling", "program": "dft", "known_error": "In our tests on 56 compounds of Tl, Pb or Bi, HSE06 without spin–orbit coupling missed the measured gap by 0.5 eV on average, and was usually too wide."}, "notes": ["The change that spin–orbit coupling makes to the gap is from HSE06 made self-consistent with it.", "The gap with the coupling is the one to compare with measurement.", "In our tests on 16 gaps under 4 eV, HSE06 with the coupling was 0.2 eV narrower than measured on average, and it can be 1 eV narrower in an ionic crystal.", "Coordinates of k are in the reciprocal axes of the conventional cell.", "The remaining notes are on the crystal's structure and ground state.", "The ground state's two gaps alone don't show whether spin–orbit coupling has inverted the bands."], "caution": "Some of these results are doubtful; see the notes after them.", "structure": {"cell": {"a": 8.586, "b": 15.012, "c": 7.276}, "sites": [["K", "4a", 0, 0, 0.25], ["K", "8j", 0.1935, 0.3246, 0], ["Al", "4b", 0.5, 0, 0.25], ["Bi", "8j", 0.1892, 0.5954, 0]], "relaxed_in": "r²SCAN+rVV10", "starting_structure": "a calculated one, made by putting other elements into a structure from the Materials Project or the Crystallography Open Database and relaxing it with the learned potential PET-OMat"}, "values": {"band_gap_eV": 0.83, "gap_type": "indirect", "valence_top_at": "zone-boundary point k = (0, 1, 0)", "conduction_bottom_at": "Γ", "least_direct_gap_eV": 0.91, "least_direct_gap_at": "Γ", "band_gap_with_spin_orbit_eV": 0.39, "gap_type_with_spin_orbit": "direct, or nearly so", "least_direct_gap_with_spin_orbit_eV": 0.39}, "ground_state": {"method": "r²SCAN+rVV10", "program": "dft", "energy_above_hull_meV_per_atom": 0, "band_gap_eV": 0.63, "band_gap_with_spin_orbit_eV": 0.34, "magnetic_order": "none"}, "notes_on_the_results": {"notes": ["In so narrow a gap the coupling may have inverted the bands, which this calculation doesn't check."]}, "run_times": {"this_property": ["HSE06 single point with band energies, 3 runs (12 atoms): from 21 s (3×3×3 k-mesh, bands at 7 k-points) to 28 s (32 k-points, bands at 6 k-points) on 16 vCPUs, summing to 72 s.", "HSE06+SOC single point with band energies (12 atoms, 3×3×3 k-mesh, bands at 1 k-point): 1.7 min on 32 vCPUs (Intel Xeon).", "Together these used 75 vCPU-minutes."]}}